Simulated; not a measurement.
{"series": "dissociative adsorption, as the face changes (reaction: SiH₄(g) → SiH₃* + H*; crystal: Ge; cover of the other sites: none)", "what_changes": "the face", "about": "These values are gathered from the members' own records, and the series may have further members that aren't given here. A pair of members is compared in the methods that have both. The methods disagree on it if two put it in opposite orders, each by more than any stated margin, and it's otherwise too close to tell if one is within that margin. Signs are counted likewise. A percentage is null where the mean size is within the margin. Agreement between methods doesn't show that they're right.", "quantities": [{"quantity": "the barrier from the lowest earlier minimum on the surface to the saddle, in eV", "methods_and_checks": ["Plane-wave PAW DFT on slabs in the DFT code, with no zero-point terms. A learned potential proposed the structures, r²SCAN+rVV10 converged them, and any other method is a single point on those. This sort of step missed our check against measurements. Against 3 measured activation energies of hydrides' and HCl's sticking on Si(001) and Ge(001), with zero-point terms added and the lowest of our mechanisms for each, r²SCAN+rVV10 was off by 0.33 eV on average (98% of their mean size), and too low in each. On the same structures the error was 0.26 eV (77%) in HSE06-D3(BJ), 0.21 eV (62%) in rev-vdW-DF2, 0.19 eV (57%) in RPBE. An apparent activation energy of sticking is only a rough measure of the saddle's energy from the gas. RPBE has no dispersion term, so can put a state that dispersion binds, as it does a large adsorbed molecule, far too high. The methods' agreement is therefore also counted without it."], "members": [{"member": "(001)-2×1, at the two atoms of one dimer (bare Ge and bare Ge)", "r²SCAN+rVV10": 0.57, "HSE06-D3(BJ)": 0.68, "rev-vdW-DF2": 0.68, "RPBE": 0.54}, {"member": "(111)-2×2 with adatoms, at an adatom and the nearest rest atom (bare Ge and bare Ge)", "r²SCAN+rVV10": 0.79, "HSE06-D3(BJ)": 0.82, "rev-vdW-DF2": 0.92, "RPBE": 1.0}], "agreement": {"margin": 0.03, "all methods but RPBE": {"on_each_member's_sign": {"agree": 2, "disagree": 0}, "on_each_pair's_order": {"agree": 1, "disagree": 0}}, "all methods": {"on_each_member's_sign": {"agree": 2, "disagree": 0}, "on_each_pair's_order": {"agree": 1, "disagree": 0}}, "HSE06-D3(BJ) against r²SCAN+rVV10": {"on_each_member's_sign": {"agree": 2, "disagree": 0}, "on_each_pair's_order": {"agree": 1, "disagree": 0}, "mean_difference": 0.07, "mean_absolute_difference_as_percent_of_the_mean_size": 10.3, "mean_absolute_difference_in_changes_between_members_as_percent_of_their_mean_size": 36.4}, "rev-vdW-DF2 against r²SCAN+rVV10": {"on_each_member's_sign": {"agree": 2, "disagree": 0}, "on_each_pair's_order": {"agree": 1, "disagree": 0}, "mean_difference": 0.12, "mean_absolute_difference_as_percent_of_the_mean_size": 17.6, "mean_absolute_difference_in_changes_between_members_as_percent_of_their_mean_size": 9.1}, "RPBE against r²SCAN+rVV10": {"on_each_member's_sign": {"agree": 2, "disagree": 0}, "on_each_pair's_order": {"agree": 1, "disagree": 0}, "mean_difference": 0.09, "mean_absolute_difference_as_percent_of_the_mean_size": 17.6, "mean_absolute_difference_in_changes_between_members_as_percent_of_their_mean_size": 109.1}}}, {"quantity": "the largest rise on the whole way from the reactants to the products, any desorption included, in eV", "methods_and_checks": ["Plane-wave PAW DFT on slabs in the DFT code, with no zero-point terms. A learned potential proposed the structures, r²SCAN+rVV10 converged them, and any other method is a single point on those. This sort of step missed our check against measurements. Against 3 measured activation energies of hydrides' and HCl's sticking on Si(001) and Ge(001), with zero-point terms added and the lowest of our mechanisms for each, r²SCAN+rVV10 was off by 0.33 eV on average (98% of their mean size), and too low in each. On the same structures the error was 0.26 eV (77%) in HSE06-D3(BJ), 0.21 eV (62%) in rev-vdW-DF2, 0.19 eV (57%) in RPBE. An apparent activation energy of sticking is only a rough measure of the saddle's energy from the gas. RPBE has no dispersion term, so can put a state that dispersion binds, as it does a large adsorbed molecule, far too high. The methods' agreement is therefore also counted without it."], "members": [{"member": "(001)-2×1, at the two atoms of one dimer (bare Ge and bare Ge)", "r²SCAN+rVV10": 0.57, "HSE06-D3(BJ)": 0.68, "rev-vdW-DF2": 0.68, "RPBE": 0.75}, {"member": "(111)-2×2 with adatoms, at an adatom and the nearest rest atom (bare Ge and bare Ge)", "r²SCAN+rVV10": 0.79, "HSE06-D3(BJ)": 0.82, "rev-vdW-DF2": 0.92, "RPBE": 1.14}], "agreement": {"margin": 0.03, "all methods but RPBE": {"on_each_member's_sign": {"agree": 2, "disagree": 0}, "on_each_pair's_order": {"agree": 1, "disagree": 0}}, "all methods": {"on_each_member's_sign": {"agree": 2, "disagree": 0}, "on_each_pair's_order": {"agree": 1, "disagree": 0}}, "HSE06-D3(BJ) against r²SCAN+rVV10": {"on_each_member's_sign": {"agree": 2, "disagree": 0}, "on_each_pair's_order": {"agree": 1, "disagree": 0}, "mean_difference": 0.07, "mean_absolute_difference_as_percent_of_the_mean_size": 10.3, "mean_absolute_difference_in_changes_between_members_as_percent_of_their_mean_size": 36.4}, "rev-vdW-DF2 against r²SCAN+rVV10": {"on_each_member's_sign": {"agree": 2, "disagree": 0}, "on_each_pair's_order": {"agree": 1, "disagree": 0}, "mean_difference": 0.12, "mean_absolute_difference_as_percent_of_the_mean_size": 17.6, "mean_absolute_difference_in_changes_between_members_as_percent_of_their_mean_size": 9.1}, "RPBE against r²SCAN+rVV10": {"on_each_member's_sign": {"agree": 2, "disagree": 0}, "on_each_pair's_order": {"agree": 1, "disagree": 0}, "mean_difference": 0.265, "mean_absolute_difference_as_percent_of_the_mean_size": 39.0, "mean_absolute_difference_in_changes_between_members_as_percent_of_their_mean_size": 77.3}}}, {"quantity": "the saddle's energy from the gas, in eV", "methods_and_checks": ["Plane-wave PAW DFT on slabs in the DFT code, with no zero-point terms. A learned potential proposed the structures, r²SCAN+rVV10 converged them, and any other method is a single point on those. This sort of step missed our check against measurements. Against 3 measured activation energies of hydrides' and HCl's sticking on Si(001) and Ge(001), with zero-point terms added and the lowest of our mechanisms for each, r²SCAN+rVV10 was off by 0.33 eV on average (98% of their mean size), and too low in each. On the same structures the error was 0.26 eV (77%) in HSE06-D3(BJ), 0.21 eV (62%) in rev-vdW-DF2, 0.19 eV (57%) in RPBE. An apparent activation energy of sticking is only a rough measure of the saddle's energy from the gas. RPBE has no dispersion term, so can put a state that dispersion binds, as it does a large adsorbed molecule, far too high. The methods' agreement is therefore also counted without it."], "members": [{"member": "(001)-2×1, at the two atoms of one dimer (bare Ge and bare Ge)", "r²SCAN+rVV10": 0.2, "HSE06-D3(BJ)": 0.2, "rev-vdW-DF2": 0.4, "RPBE": 0.75}, {"member": "(111)-2×2 with adatoms, at an adatom and the nearest rest atom (bare Ge and bare Ge)", "r²SCAN+rVV10": 0.54, "HSE06-D3(BJ)": 0.45, "rev-vdW-DF2": 0.68, "RPBE": 1.14}], "agreement": {"margin": 0.03, "all methods but RPBE": {"on_each_member's_sign": {"agree": 2, "disagree": 0}, "on_each_pair's_order": {"agree": 1, "disagree": 0}}, "all methods": {"on_each_member's_sign": {"agree": 2, "disagree": 0}, "on_each_pair's_order": {"agree": 1, "disagree": 0}}, "HSE06-D3(BJ) against r²SCAN+rVV10": {"on_each_member's_sign": {"agree": 2, "disagree": 0}, "on_each_pair's_order": {"agree": 1, "disagree": 0}, "mean_difference": -0.045, "mean_absolute_difference_as_percent_of_the_mean_size": 12.2, "mean_absolute_difference_in_changes_between_members_as_percent_of_their_mean_size": 26.5}, "rev-vdW-DF2 against r²SCAN+rVV10": {"on_each_member's_sign": {"agree": 2, "disagree": 0}, "on_each_pair's_order": {"agree": 1, "disagree": 0}, "mean_difference": 0.17, "mean_absolute_difference_as_percent_of_the_mean_size": 45.9, "mean_absolute_difference_in_changes_between_members_as_percent_of_their_mean_size": 17.6}, "RPBE against r²SCAN+rVV10": {"on_each_member's_sign": {"agree": 2, "disagree": 0}, "on_each_pair's_order": {"agree": 1, "disagree": 0}, "mean_difference": 0.575, "mean_absolute_difference_as_percent_of_the_mean_size": 155.4, "mean_absolute_difference_in_changes_between_members_as_percent_of_their_mean_size": 14.7}}}, {"quantity": "the adsorption energy, in eV", "methods_and_checks": ["Plane-wave PAW DFT on slabs in the DFT code, with no zero-point terms. A learned potential proposed the structures, r²SCAN+rVV10 converged them, and any other method is a single point on those. This sort of step missed our check against measurements. Against 3 measured activation energies of hydrides' and HCl's sticking on Si(001) and Ge(001), with zero-point terms added and the lowest of our mechanisms for each, r²SCAN+rVV10 was off by 0.33 eV on average (98% of their mean size), and too low in each. On the same structures the error was 0.26 eV (77%) in HSE06-D3(BJ), 0.21 eV (62%) in rev-vdW-DF2, 0.19 eV (57%) in RPBE. An apparent activation energy of sticking is only a rough measure of the saddle's energy from the gas. RPBE has no dispersion term, so can put a state that dispersion binds, as it does a large adsorbed molecule, far too high. The methods' agreement is therefore also counted without it."], "members": [{"member": "(001)-2×1, at the two atoms of one dimer (bare Ge and bare Ge)", "r²SCAN+rVV10": -0.37, "HSE06-D3(BJ)": -0.48, "rev-vdW-DF2": -0.28, "RPBE": 0.21}, {"member": "(111)-2×2 with adatoms, at an adatom and the nearest rest atom (bare Ge and bare Ge)", "r²SCAN+rVV10": -0.25, "HSE06-D3(BJ)": -0.37, "rev-vdW-DF2": -0.24, "RPBE": 0.14}], "agreement": {"margin": 0.03, "all methods but RPBE": {"on_each_member's_sign": {"agree": 2, "disagree": 0}, "on_each_pair's_order": {"agree": 1, "disagree": 0}}, "all methods": {"on_each_member's_sign": {"agree": 0, "disagree": 2}, "on_each_pair's_order": {"agree": 0, "disagree": 1}}, "HSE06-D3(BJ) against r²SCAN+rVV10": {"on_each_member's_sign": {"agree": 2, "disagree": 0}, "on_each_pair's_order": {"agree": 1, "disagree": 0}, "mean_difference": -0.115, "mean_absolute_difference_as_percent_of_the_mean_size": 37.1, "mean_absolute_difference_in_changes_between_members_as_percent_of_their_mean_size": 8.3}, "rev-vdW-DF2 against r²SCAN+rVV10": {"on_each_member's_sign": {"agree": 2, "disagree": 0}, "on_each_pair's_order": {"agree": 1, "disagree": 0}, "mean_difference": 0.05, "mean_absolute_difference_as_percent_of_the_mean_size": 16.1, "mean_absolute_difference_in_changes_between_members_as_percent_of_their_mean_size": 66.7}, "RPBE against r²SCAN+rVV10": {"on_each_member's_sign": {"agree": 0, "disagree": 2}, "on_each_pair's_order": {"agree": 0, "disagree": 1}, "mean_difference": 0.485, "mean_absolute_difference_as_percent_of_the_mean_size": 156.5, "mean_absolute_difference_in_changes_between_members_as_percent_of_their_mean_size": 158.3}}}, {"quantity": "the reaction energy, in eV", "methods_and_checks": ["Plane-wave PAW DFT on slabs in the DFT code, with no zero-point terms. A learned potential proposed the structures, r²SCAN+rVV10 converged them, and any other method is a single point on those. This sort of step missed our check against measurements. Against 3 measured activation energies of hydrides' and HCl's sticking on Si(001) and Ge(001), with zero-point terms added and the lowest of our mechanisms for each, r²SCAN+rVV10 was off by 0.33 eV on average (98% of their mean size), and too low in each. On the same structures the error was 0.26 eV (77%) in HSE06-D3(BJ), 0.21 eV (62%) in rev-vdW-DF2, 0.19 eV (57%) in RPBE. An apparent activation energy of sticking is only a rough measure of the saddle's energy from the gas. RPBE has no dispersion term, so can put a state that dispersion binds, as it does a large adsorbed molecule, far too high. The methods' agreement is therefore also counted without it."], "members": [{"member": "(001)-2×1, at the two atoms of one dimer (bare Ge and bare Ge)", "r²SCAN+rVV10": -1.54, "HSE06-D3(BJ)": -1.6, "rev-vdW-DF2": -1.16, "RPBE": -0.83}, {"member": "(111)-2×2 with adatoms, at an adatom and the nearest rest atom (bare Ge and bare Ge)", "r²SCAN+rVV10": -0.9, "HSE06-D3(BJ)": -1.09, "rev-vdW-DF2": -0.55, "RPBE": -0.23}], "agreement": {"margin": 0.03, "all methods but RPBE": {"on_each_member's_sign": {"agree": 2, "disagree": 0}, "on_each_pair's_order": {"agree": 1, "disagree": 0}}, "all methods": {"on_each_member's_sign": {"agree": 2, "disagree": 0}, "on_each_pair's_order": {"agree": 1, "disagree": 0}}, "HSE06-D3(BJ) against r²SCAN+rVV10": {"on_each_member's_sign": {"agree": 2, "disagree": 0}, "on_each_pair's_order": {"agree": 1, "disagree": 0}, "mean_difference": -0.125, "mean_absolute_difference_as_percent_of_the_mean_size": 10.2, "mean_absolute_difference_in_changes_between_members_as_percent_of_their_mean_size": 20.3}, "rev-vdW-DF2 against r²SCAN+rVV10": {"on_each_member's_sign": {"agree": 2, "disagree": 0}, "on_each_pair's_order": {"agree": 1, "disagree": 0}, "mean_difference": 0.365, "mean_absolute_difference_as_percent_of_the_mean_size": 29.9, "mean_absolute_difference_in_changes_between_members_as_percent_of_their_mean_size": 4.7}, "RPBE against r²SCAN+rVV10": {"on_each_member's_sign": {"agree": 2, "disagree": 0}, "on_each_pair's_order": {"agree": 1, "disagree": 0}, "mean_difference": 0.69, "mean_absolute_difference_as_percent_of_the_mean_size": 56.6, "mean_absolute_difference_in_changes_between_members_as_percent_of_their_mean_size": 6.3}}}]}